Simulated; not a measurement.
{"material": "amorphous Ga₅₂Zn₃₄Sn₁₄ oxide", "family": "amorphous oxide semiconductors", "design": {"base": "Ga", "second": "Zn", "second_percent": 34, "third": "Sn", "third_percent": 14, "fourth": null, "fourth_percent": 0}, "nominal_atomic_percent": {"Ga": 21.67, "O": 58.33, "Sn": 5.83, "Zn": 14.17}, "method": "One cell of this glass, which learned potentials quenched from the melt and DFT then relaxed. One cell's values scatter about the glass's. Springs kept the hot anions from pairing. So fast a quench leaves more disorder than a real glass has, and the composition may really crystallise or unmix. VASP then calculated the cells in r²SCAN+rVV10 at one k-point, without spin. A cell counts as relaxed if no force is over 0.15 eV/Å. A learned potential proposes how the ions follow a strain or a field, and directions in which it slides are pinned. That can leave one cell's modulus a fifth too high. The moduli are Voigt's averages, an upper bound. Neighbours are counted within 1.32 times the cation's usual distance to its three nearest anions, and their means are over the cations. The mean bond length averages each kind of bond's median. The formation energy is from the elements' crystals and molecules, whose runs had their own cutoff and k-meshes, with no correction. The electrons' responses are plain r²SCAN's. ε∞ is from our DFT code, by perturbation theory on a 3×3×3 mesh, with the cells as VASP had relaxed them. The ions' part of κ is VASP's, with Born charges from a finite field at one k-point. The spectrum is VASP's, of independent electrons on a 3×3×3 mesh, with the empty bands raised by HSE06's shift. Tauc's line is fitted where α is 30,000 to 200,000 per cm, and no gap is given where it ends well below the cells' lowest transitions. The index is at 633 nm, from our DFT code's ε∞, with that spectrum's dispersion.", "check_against_measurements": {"summary": "Against measurements on dense films and bulk glasses of oxides and oxynitrides, this method's mean error, and its root-mean-square error in a change, were: density 1% low and 5% (45 cases); Young's modulus 18% low and 21% (29 cases); index 1% high and 3% (34 cases); dielectric constant κ 3% low and 37% (76 cases); Tauc gap 13% low and 23% (31 cases, and 1 with no value). Over amorphous materials of all sorts, they were 1% high and 2% for 50 bond lengths, and 1% high and 13% for 53 coordination numbers. No formation energy or thermal conductivity was compared. Those cases had ε∞ from VASP's finite field at one k-point, so the index and κ with our DFT code's ε∞ haven't been compared with measurements.", "properties": {"density": {"bar": "met", "least_change_taken_as_resolved": "12%"}, "Young's modulus": {"bar": "missed, with an error in a change of 21% (23% among films), against a bar of 11% and 64% for predicting no change", "least_change_taken_as_resolved": "26%"}, "refractive index": {"bar": "missed, with an error in a change of 4.1% among films, against a bar of 3.5% and 19% for predicting no change", "least_change_taken_as_resolved": "7%"}, "dielectric constant κ": {"bar": "missed, with an error in a change of 37% (45% among films), against a bar of 15% and 90% for predicting no change", "least_change_taken_as_resolved": "57%"}, "mean bond length": {"bar": "missed, with an error in a change of 2.7% among films, against a bar of 2% and 22% for predicting no change", "least_change_taken_as_resolved": "4%"}, "mean coordination number": {"bar": "missed, with an error in a change of 13% (15% among films), against a bar of 10% and 69% for predicting no change", "least_change_taken_as_resolved": "17%"}}}, "atoms_in_the_cell": {"Ga": 22, "O": 59, "Sn": 6, "Zn": 14}, "density_g_per_cm3": 5.729, "youngs_modulus_gpa": 108.044, "mean_coordination": 4.738, "mean_bond_length_angstrom": 1.954, "formation_energy_ev_per_atom": -1.834, "static_dielectric_constant": 15.245, "refractive_index": 2.013, "bulk_modulus_gpa": 92.441, "shear_modulus_gpa": 41.39, "electronic_dielectric_constant": 3.911, "hse06_gap_between_levels_at_gamma_ev": 2.972, "failures": [], "structure_from_the_learned_potential": {"cubic_cell_side_angstrom": 10.642, "positions_angstrom": {"Ga": [[1.082, 8.983, 8.41], [0.723, 6.485, 10.047], [9.826, 5.125, 4.803], [3.882, 8.46, 10.479], [8.58, 7.106, 0.945], [0.395, 3.931, 7.726], [3.868, 8.264, 7.732], [8.536, 4.728, 9.699], [7.751, 3.245, 7.186], [4.639, 2.813, 7.038], [6.534, 7.083, 8.879], [4.807, 9.541, 2.906], [1.022, 1.244, 4.945], [9.912, 0.949, 2.161], [4.889, 6.799, 5.592], [8.892, 8.531, 8.71], [8.048, 1.726, 10.171], [4.281, 0.641, 5.228], [8.343, 4.192, 2.051], [3.901, 2.867, 10.329], [8.904, 1.105, 5.177], [6.718, 9.465, 5.793]], "O": [[6.614, 0.559, 10.409], [1.45, 7.814, 3.536], [4.555, 9.566, 9.103], [4.568, 5.901, 1.962], [5.375, 3.26, 0.723], [1.487, 0.06, 8.956], [7.794, 8.257, 10.245], [0.534, 4.528, 5.961], [3.788, 4.663, 9.768], [2.207, 4.94, 3.353], [5.25, 7.19, 10.26], [9.831, 4.628, 3.037], [9.338, 8.194, 2.152], [1.066, 2.589, 8.785], [4.046, 7.704, 4.069], [4.234, 1.923, 8.793], [10.296, 1.649, 6.346], [8.134, 4.722, 5.511], [9.178, 3.988, 8.149], [3.576, 8.607, 1.606], [10.569, 8.103, 9.561], [9.868, 9.564, 7.575], [6.808, 5.285, 9.499], [6.64, 7.691, 5.215], [7.013, 9.65, 7.619], [0.655, 10.54, 1.434], [9.634, 5.837, 0.014], [4.842, 0.533, 1.941], [1.942, 2.292, 3.67], [3.274, 10.385, 3.804], [2.559, 1.063, 6.035], [5.332, 7.132, 7.497], [3.07, 3.709, 6.798], [2.617, 7.935, 9.119], [0.676, 10.066, 4.713], [6.426, 8.62, 2.354], [5.508, 5.444, 4.455], [5.27, 1.076, 6.759], [3.879, 9.318, 6.253], [8.241, 3.386, 0.341], [6.053, 3.982, 6.873], [1.31, 8.326, 6.66], [9.615, 0.855, 9.845], [4.658, 2.609, 4.762], [9.993, 1.634, 3.836], [3.197, 6.516, 6.496], [5.763, 10.335, 4.483], [8.178, 6.998, 7.983], [10.608, 2.488, 1.285], [1.111, 5.532, 8.487], [7.132, 3.162, 2.974], [8.175, 0.373, 1.942], [8.447, 9.931, 5.015], [7.375, 5.812, 1.651], [7.339, 1.962, 8.467], [1.496, 6.901, 0.996], [7.546, 2.173, 5.659], [9.866, 6.893, 5.439], [2.626, 1.976, 0.622]], "Sn": [[2.835, 6.696, 2.571], [5.376, 5.253, 0.305], [6.398, 3.696, 4.77], [0.876, 1.324, 10.515], [2.374, 8.947, 4.932], [5.836, 0.396, 8.539]], "Zn": [[10.102, 8.85, 5.671], [8.13, 9.352, 3.165], [7.985, 6.632, 6.107], [1.17, 6.39, 6.412], [7.043, 9.682, 0.808], [6.052, 6.753, 3.015], [0.914, 3.64, 2.599], [2.431, 1.44, 7.866], [3.023, 1.187, 2.406], [6.134, 1.849, 1.96], [10.141, 0.798, 8.0], [2.934, 3.75, 4.75], [3.192, 5.261, 8.026], [0.606, 8.616, 1.921]]}}, "structure_relaxed_by_dft": {"cubic_cell_side_angstrom": 10.597, "positions_angstrom": {"Ga": [[1.058, 9.006, 8.399], [0.744, 6.475, 9.978], [9.806, 5.098, 4.757], [3.845, 8.425, 10.427], [8.554, 7.086, 0.932], [0.439, 3.858, 7.642], [3.821, 8.197, 7.688], [8.529, 4.725, 9.621], [7.738, 3.231, 7.14], [4.599, 2.8, 7.01], [6.517, 7.055, 8.836], [4.765, 9.479, 2.893], [1.003, 1.267, 4.939], [9.865, 0.96, 2.137], [4.871, 6.782, 5.563], [8.838, 8.54, 8.657], [8.031, 1.685, 10.193], [4.264, 0.651, 5.199], [8.312, 4.171, 2.02], [3.901, 2.856, 10.306], [8.846, 1.122, 5.118], [6.684, 9.418, 5.764]], "O": [[6.548, 0.572, 10.361], [1.439, 7.776, 3.551], [4.538, 9.506, 9.043], [4.549, 5.876, 1.964], [5.386, 3.239, 0.733], [1.692, 10.579, 9.103], [7.736, 8.224, 10.192], [0.577, 4.476, 5.878], [3.77, 4.654, 9.753], [2.184, 4.933, 3.337], [5.222, 7.159, 10.214], [9.801, 4.65, 2.979], [9.29, 8.183, 2.153], [1.028, 2.492, 8.726], [4.047, 7.697, 4.035], [4.251, 1.908, 8.766], [10.215, 1.7, 6.32], [8.105, 4.693, 5.468], [9.174, 3.988, 8.073], [3.528, 8.582, 1.6], [10.502, 8.086, 9.525], [9.855, 9.606, 7.558], [6.784, 5.251, 9.439], [6.643, 7.65, 5.152], [7.014, 9.567, 7.604], [0.675, 10.501, 1.466], [9.616, 5.813, 0.018], [4.814, 0.51, 1.907], [1.933, 2.296, 3.667], [3.242, 10.357, 3.787], [2.536, 1.027, 6.041], [5.328, 7.105, 7.441], [3.015, 3.691, 6.804], [2.585, 7.848, 9.092], [0.648, 10.047, 4.683], [6.392, 8.577, 2.332], [5.462, 5.409, 4.442], [5.279, 1.058, 6.729], [3.893, 9.271, 6.21], [8.214, 3.375, 0.311], [6.03, 3.96, 6.874], [1.319, 8.329, 6.657], [9.581, 0.755, 9.861], [4.606, 2.607, 4.777], [9.943, 1.676, 3.8], [3.172, 6.498, 6.469], [5.75, 10.301, 4.44], [8.186, 6.958, 7.951], [10.559, 2.489, 1.238], [1.103, 5.488, 8.423], [7.11, 3.145, 2.964], [8.102, 0.423, 1.905], [8.413, 9.892, 4.995], [7.326, 5.791, 1.625], [7.508, 1.827, 8.373], [1.483, 6.878, 1.0], [7.474, 2.157, 5.614], [9.859, 6.862, 5.439], [2.6, 2.006, 0.644]], "Sn": [[2.82, 6.673, 2.558], [5.384, 5.233, 0.321], [6.353, 3.675, 4.744], [0.89, 1.283, 10.465], [2.347, 8.933, 4.923], [5.82, 0.375, 8.5]], "Zn": [[10.054, 8.829, 5.658], [8.063, 9.326, 3.151], [7.961, 6.586, 6.087], [1.141, 6.375, 6.397], [6.957, 9.629, 0.786], [6.04, 6.721, 3.02], [0.917, 3.627, 2.56], [2.434, 1.336, 7.882], [2.999, 1.182, 2.391], [6.135, 1.804, 1.967], [9.767, 0.913, 7.962], [2.854, 3.767, 4.77], [3.174, 5.25, 8.018], [0.607, 8.585, 1.924]]}}, "run_times": ["r²SCAN response to a field in our DFT code, 4 runs (101 to 103 atoms): 30 to 33 s each on one H100."]}